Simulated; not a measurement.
{"subject": "Segregation of O as an interstitial to the metastable form of the coincidence interface of C54 TiSi2(001) with N-terminated wurtzite AlN(000-1)", "series": ["Guests as interstitials at the metastable form of the coincidence interface of C54 TiSi2(001) with N-terminated wurtzite AlN(000-1), in which the guest changes", "O as an interstitial at the interfaces of TiSi2 (C54), in which the other material or the faces that meet changes"], "method": "Plane-wave PAW r²SCAN, at a cutoff of 540 eV, with no spin–orbit coupling, zero-point energy or entropy. The periodic cell has 153 sites and one guest for every 0.79 nm² of the interface, 9.5 Å from its images. Its size is fixed, and its second interface, whose atoms are held, is 14.9 Å away across the TiSi2. The learned potential PET-MAD proposed forms at the interface from 66 starts. r²SCAN relaxed 7 of those forms, mostly the likeliest to be lowest. The perfect crystal, in a cell of 96 sites, was searched likewise. Throughout, the perfect crystal included, the guest is an added atom. It may prefer another sort of site, which isn't compared here. A guest beside a vacancy wasn't tried, and a large one may lie lower there. Nor was it tried on the sites of the AlN or inside that, where it may lie lower. Relaxations ran to 0.015 eV/Å, looser than the program's default, on 6 k-points with a Gaussian smearing of 0.25 eV. Each energy is a single point on 31 k-points, at a smearing of 0.15 eV, with a search for lower electronic states, extrapolated to no smearing. In those the program solves a few k-points and interpolates to the rest, which isn't its default, and the search's trials take a coarser mesh. The other cells' meshes are about as dense. The other methods are such single points on r²SCAN's lowest structures, scaled to their own volume of TiSi2: PBEsol (510 eV, lengths × 0.996) and RPBE (510 eV, lengths × 1.0114). Neighbours are an element's atoms up to 1.25 times as far as its nearest. A segregation energy is a form's energy less that of the guest's lowest form in the perfect crystal, so a negative one means that the interface binds it. Whether the guest would dissolve or precipitate isn't tested.", "known_errors": "In our tests on 6 cases at interfaces, twice the area moved the lowest segregation energy by 0.04 eV on average (8% of the mean size, and at most 0.11 eV), and the change in the work of separation by 0.07 eV on average (8% of the mean size, and at most 0.18 eV). Harder searches on other potentials found a form over 0.05 eV lower, in the bulk or at the interface, in none of 20 random cases, and on the faces in 4 of 20. None of those tests had a compound wire or SiO2. An added guest in a conducting compound has many forms. ", "lab_check": "Too few measurements could be compared to pass or fail our segregation energies at interfaces. Against the only one, a loosely measured enthalpy at Al's interface with Al₂O₃, r²SCAN bound the guest too weakly, by 57% of the measured size.", "clean_interface": {"method": "r²SCAN", "surface_cells_of_wire_and_partner": [4, 9], "angle_between_their_shortest_lattice_vectors_deg": 0.1, "wire_strain_percent": 0, "partner_principal_strains_percent": [2.5, 1.9], "wire_thickness_A": 14.9, "partner_thickness_A": 10.2, "wire_atoms_in_a_full_layer": 12, "wire_atoms_added_at_the_interface": -3, "wires_outer_layers": [{"atoms": 9, "spacing_from_the_partners_first_layer_A": 1.87}], "pairs_across_the_interface": {"Si-Al": {"shortest_A": 2.66, "within_2.78_A": {"pairs_per_nm2": 3.8, "mean_A": 2.71}}, "Si-N": {"shortest_A": 1.8, "within_2.18_A": {"pairs_per_nm2": 7.6, "mean_A": 1.87}}, "Ti-Al": {"shortest_A": 2.87, "within_3.37_A": {"pairs_per_nm2": 10.2, "mean_A": 3.08}}, "Ti-N": {"shortest_A": 2.07, "within_2.77_A": {"pairs_per_nm2": 3.8, "mean_A": 2.09}}}, "work_of_separation_J_m2": 3.41, "parted_face": "The faces keep the interface's own arrangement or number of atoms, so they aren't both perfect.", "work_of_adhesion_against_a_perfect_face_J_m2": 3.21, "work_of_parting_one_layer_within_the_wire_J_m2": 2.77, "found_by": "learned potentials' searches over translations and the number of the wire's formula units, with the lowest forms relaxed in r²SCAN. The orientation and termination were chosen, and the interface was kept sharp."}, "doubts": ["Some of these results are doubtful; see the notes after them."], "in_the_perfect_crystal": [{"form": "interstitial", "r²SCAN": {"nearest_site_of_the_clean_cell_A": 1.44, "guest_to_neighbours_A": {"Si": [1.75, 1.76], "Ti": [1.94, 2.35, 2.35]}, "guest_Voronoi_volume_A3": 9.5, "largest_move_of_the_host_A": 0.37, "guest_Bader_charge_e": -1.71}}, {"form": "interstitial", "r²SCAN": {"nearest_site_of_the_clean_cell_A": 1.26, "guest_to_neighbours_A": {"Si": [1.68, 1.68], "Ti": [2.24, 2.24]}, "guest_Voronoi_volume_A3": 9.8, "largest_move_of_the_host_A": 0.45, "guest_Bader_charge_e": -1.77, "above_the_lowest_eV": 0.04}}], "at_the_interface": [{"form": "interstitial, 1.2 Å from the plane", "such_places_per_nm2": 1.27, "r²SCAN": {"nearest_site_of_the_clean_cell_A": 1.61, "guest_to_neighbours_A": {"Si": [1.75], "Ti": [2.05, 2.1, 2.14]}, "guest_Voronoi_volume_A3": 11.4, "largest_move_of_the_host_A": 0.18, "guest_Bader_charge_e": -1.51, "segregation_energy_eV": -3.4}}, {"form": "interstitial, 1.1 Å from the plane", "such_places_per_nm2": 1.27, "r²SCAN": {"nearest_site_of_the_clean_cell_A": 1.55, "guest_to_neighbours_A": {"Si": [1.7], "Ti": [2.02, 2.03]}, "guest_Voronoi_volume_A3": 12.4, "largest_move_of_the_host_A": 0.28, "guest_Bader_charge_e": -1.53, "segregation_energy_eV": -3.27}}, {"form": "interstitial, 1.1 Å from the plane", "such_places_per_nm2": 1.27, "r²SCAN": {"nearest_site_of_the_clean_cell_A": 1.58, "guest_to_neighbours_A": {"Si": [1.72], "Ti": [2.01, 2.12, 2.16]}, "guest_Voronoi_volume_A3": 10.9, "largest_move_of_the_host_A": 0.85, "guest_Bader_charge_e": -1.56, "segregation_energy_eV": -3.23}}, {"form": "interstitial, 1.0 Å from the plane", "such_places_per_nm2": 1.27, "r²SCAN": {"nearest_site_of_the_clean_cell_A": 1.21, "guest_to_neighbours_A": {"Si": [1.65], "Ti": [1.96, 2.03, 2.13]}, "guest_Voronoi_volume_A3": 10.5, "largest_move_of_the_host_A": 0.45, "guest_Bader_charge_e": -1.58, "segregation_energy_eV": -2.54}}, {"form": "interstitial, 1.1 Å from the plane", "such_places_per_nm2": 1.27, "r²SCAN": {"nearest_site_of_the_clean_cell_A": 1.76, "guest_to_neighbours_A": {"Si": [1.83, 1.93], "Ti": [2.09, 2.09]}, "guest_Voronoi_volume_A3": 11.4, "largest_move_of_the_host_A": 0.38, "guest_Bader_charge_e": -1.6, "segregation_energy_eV": -2.48}}, {"form": "interstitial, 1.1 Å from the plane", "such_places_per_nm2": 1.27, "r²SCAN": {"nearest_site_of_the_clean_cell_A": 1.79, "guest_to_neighbours_A": {"Si": [1.75, 1.79], "Ti": [2.06]}, "guest_Voronoi_volume_A3": 12.5, "largest_move_of_the_host_A": 0.69, "guest_Bader_charge_e": -1.67, "segregation_energy_eV": -1.94}}], "lowest_form": {"segregation_energy_eV": {"r²SCAN": -3.4, "PBEsol": -3.29, "RPBE": -3.17}, "agreement": "The methods agree on the sign. In r²SCAN, PBEsol and RPBE the interface binds the guest. They span 0.23 eV, or 7% of the largest."}, "structure": {"about": "The lowest form at the interface, relaxed in r²SCAN, in Å, from the guest outwards. The interface is normal to z.", "cell": [[9.515, 0.0, 0.0], [4.715, 8.265, 0.0], [0.858, 1.584, 25.104]], "atoms": "O 0.00 0.00 0.00; Si 0.69 1.58 0.27; Ti 1.88 -0.81 0.16; Ti -0.19 -0.84 -1.91; Ti -1.99 -0.79 0.09; N -1.46 -0.83 2.19; N 0.17 1.92 1.99; Si -0.37 2.15 -1.89; N 1.77 -0.83 2.24; Si 2.29 0.57 -1.97; Al -1.42 1.00 2.64; Al 0.16 -1.71 2.66; Si -2.50 0.62 -1.92; Si 0.66 -3.18 0.23; Al 1.79 1.01 2.66; Si 2.09 -2.19 -1.99; Ti 3.35 1.59 0.17; Si -3.33 1.61 0.36; Si -2.59 -2.14 -1.94; N 0.23 -3.56 2.01; N -3.00 1.96 2.16; Ti 2.03 3.21 -1.77; Si -0.32 -3.83 -1.80; Ti 0.91 1.24 -3.98; Si -1.45 -0.18 -4.03; Si -2.73 -3.38 0.23; Al -2.99 -1.74 2.71; Si 0.99 -1.53 -4.04; N 3.35 1.98 2.22; Al 0.15 3.75 2.58; Si -4.54 -0.44 0.57; Ti -2.70 3.34 -1.67; Al 3.32 -1.75 2.74; N -1.41 1.04 4.55; N 0.17 -1.75 4.57; N 1.74 1.03 4.57; Si -1.45 2.67 -4.01; N -2.98 -3.58 2.06; Ti -1.38 -2.95 -3.98; N -4.61 -0.81 2.33; Si 3.35 -0.17 -4.02; Si 4.56 1.87 -1.95; Al -1.41 -0.82 5.09; Ti -5.02 -0.90 -1.83; Al 0.17 1.95 5.11; Al 1.75 -0.82 5.13; Ti -3.78 1.21 -4.04; Si -3.76 -1.52 -4.01; Al 3.36 3.78 2.64; Al 4.91 1.07 2.75; N -3.01 -1.76 4.60; Si 3.34 2.60 -4.01; N 0.14 3.77 4.49; Si 0.96 -4.32 -3.96; N 3.34 -1.76 4.62; Si 0.93 -0.16 -6.13; Al -2.99 1.97 5.11; Al 0.20 -3.55 5.15; Si -4.95 -3.65 -1.68; Al 3.32 1.97 5.09; Ti -1.43 1.22 -6.12; Si -1.39 -1.53 -6.13; Si 0.98 2.63 -6.12; N 3.34 3.82 4.54; N 4.93 1.04 4.63; Ti 0.97 -2.92 -6.13; Al -2.99 -3.58 5.11; Al -4.60 -0.82 5.12; Si -3.83 -4.31 -3.97; Ti 3.33 1.21 -6.15; Si 3.38 -1.54 -6.15; N -1.40 -0.82 6.99; Si -6.45 -3.20 0.22; Si -3.82 -0.19 -6.16; N 0.17 1.96 7.00; N 1.76 -0.82 7.05; N -6.13 -3.56 2.02; Si -1.45 -4.31 -6.13; Al -1.42 1.03 7.51; Ti -3.79 -2.91 -6.14; Al 0.17 -1.72 7.63; Al 1.75 1.03 7.55; Ti -6.13 -2.91 -3.98; N -3.00 1.97 7.00; N 0.20 -3.56 7.06; N 3.32 1.96 6.99; Al 6.51 3.78 2.64; Al -3.00 -1.74 7.51; Si -0.20 0.55 -8.26; N -2.99 -3.59 7.00; N -4.60 -0.82 7.01; Al 0.15 3.77 7.61; Al 3.35 -1.73 7.63; Si -0.25 -2.23 -8.25; Ti 2.15 -0.83 -8.25; Ti -2.60 -0.86 -8.28; Si 2.10 1.90 -8.26; Al -6.15 -3.58 5.16; Si 5.74 2.62 -6.12; N 6.50 3.80 4.54; Si -2.65 1.85 -8.22; Ti -0.25 3.30 -8.25; Al 4.91 1.04 7.49; Al 3.31 3.78 7.57; Si 2.19 -3.56 -8.22; Si -2.55 -3.56 -8.28; Si 4.56 0.51 -8.29; N -1.42 1.02 9.37; N 1.75 1.04 9.45; Si -6.19 -4.29 -6.13; N 0.16 -1.72 9.59; Si -5.01 -2.22 -8.30; Ti 4.51 3.28 -8.24; N -3.00 -1.74 9.38; N -6.16 -3.57 7.07; Al -1.51 -0.76 10.02; Al 0.13 1.91 10.03; N 0.14 3.77 9.51; N 3.35 -1.71 9.58; Al 1.75 -0.76 10.12; Ti -0.22 -0.84 -10.41; Si -0.29 1.90 -10.38; Al -3.02 1.83 10.01; N 4.90 1.04 9.36; Si 2.20 0.55 -10.40; Al 3.35 1.93 9.98; N 3.31 3.77 9.47; Al 6.49 3.77 7.65; Si -2.56 0.55 -10.41; Si 2.15 -2.24 -10.36; Si -0.20 -3.59 -10.36; Al -4.50 -0.75 10.01; Si -2.66 -2.24 -10.46; Ti -2.61 3.28 -10.27; Ti 2.13 3.28 -10.42; Al 1.73 4.73 10.04; Al -1.43 4.70 10.17; Si 4.49 1.89 -10.36; Ti -4.97 -0.85 -10.52; Si -4.90 -3.58 -10.40; Al 4.85 4.68 10.13; N 6.48 3.76 9.60; Ti 0.94 1.25 -12.47; Si -2.96 0.10 12.21; Si -0.49 1.49 12.50; Si 0.98 -1.66 -12.50; Si -1.53 2.67 -12.47; Ti -1.35 -2.93 -12.53; Ti -3.81 1.28 -12.48; Si 1.04 -4.30 -12.36; Si -2.99 -2.79 12.49; Si 4.02 1.46 12.50; Si 3.48 2.70 -12.49; Ti -6.19 -2.92 -12.47"}, "notes_on_the_results": {"doubts": ["The clean interface is only metastable. "]}, "run_times": ["relaxations with the learned potential PET-MAD, which propose the guest's sites, 2 runs (96 to 153 atoms): 152 to 411 s each on 16 vCPUs (AMD EPYC, Intel Xeon).", "r²SCAN relaxation, 20 runs (96 to 154 atoms): 93 to 843 s each on 8 vCPUs (AMD EPYC, Intel Xeon).", "r²SCAN single point, with a search for lower electronic states, in the DFT code, 3 runs (96 to 97 atoms): 325 to 349 s each on 8 vCPUs (AMD EPYC).", "PBEsol stresses of the perfect crystal, for its lattice, in the DFT code (6 atoms): 76 s on 16 vCPUs (AMD EPYC).", "PBEsol single point, with a search for lower electronic states, in the DFT code, 2 runs (96 to 97 atoms): 181 to 206 s each on 8 vCPUs (AMD EPYC).", "RPBE stresses of the perfect crystal, for its lattice, in the DFT code (6 atoms): 59 s on 16 vCPUs (AMD EPYC).", "RPBE single point, with a search for lower electronic states, in the DFT code, 2 runs (96 to 97 atoms): 165 to 172 s each on 8 vCPUs (AMD EPYC).", "r²SCAN single point, with a search for lower electronic states, in the DFT code, 7 runs (153 to 154 atoms): 456 to 811 s each on 16 vCPUs (AMD EPYC, AMD EPYC 9R45, Intel Xeon 6975P-C).", "PBEsol single point, with a search for lower electronic states, in the DFT code, 2 runs (153 to 154 atoms): 258 to 521 s each on 16 vCPUs (AMD EPYC, Intel Xeon).", "RPBE single point, with a search for lower electronic states, in the DFT code, 2 runs (153 to 154 atoms): 225 to 524 s each on 16 vCPUs (AMD EPYC, Intel Xeon)."]}